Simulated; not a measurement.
{"formula": "Y3Au4Zn4", "space_group": "Immm", "property": "electric field gradients and quadrupole couplings", "method": {"name": "r²SCAN", "program": "dft", "known_error": "These runs use's own PAW data, which differ from the ground state's."}, "notes": ["The gradients are for atoms at rest. Vzz is the tensor's principal value of largest size. A coupling is the size of eQVzz/h, for the isotope's tabulated quadrupole moment Q (Stone, IAEA, INDC(NDS)-0833, 2021). A site's number counts its element's sites in the structure's order.", "Spin–orbit coupling is left out, which can move the gradients at and beside Au. In our tests it moved some heavy elements' by next to nothing, and Bi's in Bi₂Se₃ by over half."], "caution": "Some of these results are doubtful; see the notes after them.", "values": {"sites": {"Y1": {"Vzz_1e21_V_per_m2": -3.6, "asymmetry": 0.72}, "Y2": {"Vzz_1e21_V_per_m2": -4.34, "asymmetry": 0.76}, "Au1": {"Vzz_1e21_V_per_m2": 38.1, "asymmetry": 0.23, "Vzz_axis": "along a", "isotope": "197Au", "quadrupole_coupling_size_MHz": 503, "highest_NQR_line_MHz": 254}, "Au2": {"Vzz_1e21_V_per_m2": 22.6, "asymmetry": 0.07, "Vzz_axis": "along a", "isotope": "197Au", "quadrupole_coupling_size_MHz": 299, "highest_NQR_line_MHz": 150}, "Zn1": {"Vzz_1e21_V_per_m2": 3.84, "asymmetry": 0.22, "isotope": "67Zn", "quadrupole_coupling_size_MHz": 11.3, "highest_NQR_line_MHz": 3.36}, "Zn2": {"Vzz_1e21_V_per_m2": 10.1, "asymmetry": 0.09, "isotope": "67Zn", "quadrupole_coupling_size_MHz": 29.7, "highest_NQR_line_MHz": 8.91}}}, "structure": {"cell": {"a": 3.622, "b": 4.402, "c": 27.653}, "sites": [["Y", "2a", 0, 0, 0], ["Y", "4j", 0.5, 0, 0.3557], ["Au", "4i", 0, 0, 0.4497], ["Au", "4j", 0.5, 0, 0.1884], ["Zn", "4i", 0, 0, 0.2576], ["Zn", "4j", 0.5, 0, 0.0957]], "relaxed_in": "r²SCAN", "starting_structure": "a calculated one from the Alexandria database"}, "ground_state": {"method": "r²SCAN", "program": "dft", "energy_above_hull_meV_per_atom": 19, "magnetic_order": "none"}, "notes_on_the_results": {"notes": ["By Löwdin's projections in the DFT code, Au1's d orbitals hold 9.65 electrons, and dxy + dx²−y² − (dxz + dyz)/2 − dz² is −0.03, with z along the axis of Vzz; Au2's d orbitals hold 9.68 electrons, and dxy + dx²−y² − (dxz + dyz)/2 − dz² is −0.02, with z along the axis of Vzz. These counts move charge from anions to cations, so they compare only between sites with like neighbours, and to about 0.03 electron. A positive imbalance makes Vzz more positive, but uneven p orbitals, which aren't counted, often outweigh it.", "The gradient at Au1 and Au2 is less sure than the known error says. Those of linear gold(I) were 11 to 38% too small, and those of square-planar gold(III) up to 1.9 mm/s off, most of all where the measured one is near zero.", "At Y1, Y2, Zn1 and Zn2, a coarser mesh of k-points may change the gradient by up to a quarter, or by 0.04 × 10²¹ V/m² where it is small."]}, "run_times": {"this_property": ["r²SCAN single point with electric field gradients (11 atoms, 960 k-points): 2.3 min on 4 vCPUs (Intel Xeon).", "r²SCAN single point with electric field gradients on a coarser k-mesh as a check (11 atoms, 392 k-points): 51 s on 4 vCPUs (Intel Xeon).", "r²SCAN single point (11 atoms, 392 k-points): 58 s on 4 vCPUs (AMD EPYC).", "Together these used 16 vCPU-minutes."]}}